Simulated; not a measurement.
{"material": "amorphous La₅₈Si₄₂ oxide", "family": "silicate, aluminate and oxynitride glasses", "design": {"Al": 0, "Mg": 0, "Sr": 0, "La": 58, "Y": 0, "Sc": 0, "Ta": 0, "Ti": 0, "nitrogen": 0}, "nominal_atomic_percent": {"La": 21.4, "Si": 15.5, "O": 63.1}, "method": "A learned potential (a NEP fitted to r²SCAN) cooled 16 melts of about 402 atoms from 3620 K at 7 K/ps in LAMMPS. Anions were kept from pairing in the melts, and any percentage of N in the name is of the anions. The densities and neighbours are the potential's, at 300 K, over the 16 that stayed amorphous. The mean coordination counts the anions around a cation, which lie within 3.2 Å of La and 2.1 Å of Si. The neighbours are counted in the same way. The rest are means over small cells, which the potential quenched faster. r²SCAN in the DFT code relaxed the atoms without spin, in a cell whose volume the potential had set, and HSE06 was run on the result. A gap lies between a cell's highest filled and lowest empty levels at Γ, so tail and defect states count. The formation energy is from the elements' crystals and O₂ and N₂ molecules, with no correction. The quench is many orders of magnitude faster than any real melt's, and the glass has no hydrogen or pores, so a deposited film may be denser or lighter. This composition may crystallise or unmix when it is really melted.", "check_against_measurements": {"summary": "This method's density was compared with 56 measurements on bulk silicate, aluminate and oxynitride glasses, of which 23 were new after the potential's last refit. It was 4% low on average and 11% low at worst, in the only glass with Ta, and a change between two glasses was off by 3.7% (root mean square). Only one glass had Ti, and every one with nitrogen also had Mg, Sr, Sc, Y or La. The number density is the same quantity over the known mean mass, so it has the same errors. No deposited film was compared, and nor was any gap, formation energy or coordination number.", "properties": {"density": {"bar": "met", "least_change_taken_as_resolved": "8%"}, "number density": {"bar": "met", "least_change_taken_as_resolved": "8%"}}}, "density_g_per_cm3": {"mean": 4.92, "standard_error": 0.009}, "atoms_per_nm3": {"mean": 67.038, "standard_error": 0.113}, "mean_coordination": {"mean": 5.977, "standard_error": 0.013}, "formation_energy_ev_per_atom": {"mean": -3.423, "standard_error": 0.002}, "r2scan_gap_ev": {"mean": 4.557, "standard_error": 0.061}, "hse06_gap_ev": {"mean": 5.673, "standard_error": 0.067}, "each_glass_density_g_per_cm3": [4.951, 4.965, 4.891, 4.936, 4.937, 4.904, 4.935, 4.914, 4.96, 4.933, 4.825, 4.892, 4.936, 4.943, 4.881, 4.908], "neighbours": {"La": {"O": {"number": 7.405, "distance_angstrom": 2.574}}, "Si": {"O": {"number": 4.002, "distance_angstrom": 1.639}}}, "small_cells": {"asked": 6, "relaxed": 6, "with_hse06": 6, "whose_relaxation_ended_early": 0, "with_crystalline_order": 0}, "run_times": ["a learned potential's quench at 7 K/ps in LAMMPS, 4 melts to a run, 4 runs (401 atoms): 3,393 to 3,987 s each on 4 vCPUs (AMD EPYC).", "a learned potential's quench of 6 small cells in LAMMPS (84 atoms): 252 s on 4 vCPUs (AMD EPYC).", "r²SCAN relaxation, 6 runs (84 atoms): 30 to 91 s each on 16 vCPUs (AMD EPYC).", "r²SCAN single point, 6 runs (84 atoms): 10 to 13 s each on 16 vCPUs (AMD EPYC).", "HSE06 single point, 6 runs (84 atoms): 21 to 32 s each on 16 vCPUs (AMD EPYC)."]}